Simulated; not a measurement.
{"formula": "MnGaGe", "space_group": "I4/mmm", "property": "electric field gradients and quadrupole couplings", "method": {"name": "r²SCAN", "program": "dft", "known_error": "In our tests on 74 crystals, none a known magnet or with a U, 83 quadrupole couplings lay typically 10% from the measured ones, but small ones can be far off, and in four salts with nearly degenerate d orbitals Fe's Mössbauer splittings were mostly 1.6 to 3 times too large."}, "notes": ["The gradients are for atoms at rest. Vzz is the tensor's principal value of largest size. A coupling is the size of eQVzz/h, for the isotope's tabulated quadrupole moment Q (Stone, IAEA, INDC(NDS)-0833, 2021).", "The gradients are those of the magnetic state, whose order, uneven filling of the orbitals or slight distortion can give a site a gradient or an asymmetry that the structure's symmetry forbids. Where it makes a site's atoms differ, the largest is given. An NQR line leaves out the hyperfine field of that order, which would split it.", "The remaining notes are on the crystal's structure and ground state.", "r²SCAN can give a metal moments that are too large, or that the real one lacks, and can choose the wrong order.", "r²SCAN's large moments on Mn made several metals' volumes over 5% too large in our tests."], "caution": "Some of these results are doubtful; see the notes after them.", "structure": {"cell": {"a": 4.016, "c": 11.774}, "sites": [["Mn", "4c", 0, 0.5, 0], ["Ga", "4e", 0, 0, 0.1464], ["Ge", "4e", 0, 0, 0.3577]], "relaxed_in": "r²SCAN", "starting_structure": "a calculated one from the Alexandria database"}, "values": {"sites": {"Mn": {"Vzz_1e21_V_per_m2": 2.64, "asymmetry": 0.25, "isotope": "55Mn", "quadrupole_coupling_size_MHz": 21.1, "highest_NQR_line_MHz": 6.25}, "Ga": {"Vzz_1e21_V_per_m2": -6.2, "asymmetry": 0.0, "Vzz_axis": "along c (towards a neighbouring Ge)", "isotope": "69Ga", "quadrupole_coupling_size_MHz": 25.6, "highest_NQR_line_MHz": 12.8}, "Ge": {"Vzz_1e21_V_per_m2": -6.62, "asymmetry": 0.0, "isotope": "73Ge", "quadrupole_coupling_size_MHz": 31.4, "highest_NQR_line_MHz": 5.23}}}, "ground_state": {"method": "r²SCAN", "program": "dft", "energy_above_hull_meV_per_atom": 51, "magnetic_order": "ferromagnetic", "kind_of_order_is_decided_in_this_method": false}, "notes_on_the_results": {"notes": ["By Löwdin's projections, Ga's p orbital along the axis of Vzz holds 0.81 electrons, and the two across it 0.69 each on average. These counts move charge from anions to cations, so they compare only between sites with like neighbours, and to about 0.03 electron. In our tests an imbalance of under 0.2 electron followed the gradient poorly.", "At Mn and Ge, a coarser mesh of k-points may change the gradient by up to a quarter, or by 0.04 × 10²¹ V/m² where it is small.", "The remaining notes are on the crystal's structure and ground state.", "Another structure of this formula, one from the Materials Project in space group P4/nmm, lies 10 meV per atom below the crystal.", "The magnetic order is undecided, since the lowest states are too close to rank with confidence."]}, "run_times": {"this_property": ["r²SCAN single point with electric field gradients, 2 runs (6 atoms, spin-polarised): 19 s (1,944 k-points) and 33 s (4,000 k-points) on 16 vCPUs (AMD EPYC).", "r²SCAN single point (6 atoms, 972 k-points, spin-polarised): 53 s on 4 vCPUs (AMD EPYC).", "Together these used 17 vCPU-minutes."]}}